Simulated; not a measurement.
{"material": "amorphous Er₀.₅Si₀.₅O₁.₂₇N₀.₃₂ on monolayer MoS₂", "family": "amorphous insulators on monolayer channels", "design": {"channel": "MoS2", "host": "Er", "guest": "Si", "share": 0.5, "nitrogen": 0.2}, "what": "one periodic stack of amorphous Er₀.₅Si₀.₅O₁.₂₇N₀.₃₂ and monolayer MoS₂, with two interfaces", "formula": "Er23Mo12H8N15O62S24Si23", "method": "A stack is periodic, with one perfect trigonal prismatic sheet of 12 formula units between the two faces of a film of the insulator. The film was melted and quenched alone by the learned potential PET-MAD, with every mass set to 25 u, and four hydrogens on each face, which extra anions balance (two H₂O in an oxide). Restraints kept it within 21 Å, the anions apart, and each hydrogen on an anion near its face. That potential, with D3's dispersion, laid the sheet on the film and set the stack's height. Then r²SCAN+rVV10 relaxed its atoms for up to about eight steps at Γ, and r²SCAN at one other k-point lined up the sheet and the film's middle by the potentials at their atoms. The insulator's edges are medians over 6 cells of the glass alone, which PET-MAD quenched and r²SCAN relaxed. They are from PBE0 with 1/ε∞ of exact exchange, in one snapshot of PET-MAD's zero-point and 300 K vibrations. The sheet is cut from the 2H crystal, as r²SCAN+rVV10 relaxes that. Its edges are the free sheet's in HSE06, each moved as spin–orbit coupling moves r²SCAN's. The code is our DFT code, but for the crystal, the spin–orbit shifts and the glass's ε∞, which are VASP's.", "check_against_measurements": {"summary": "This method failed its check, against 20 barriers for holes by photoemission on MoS₂ and WS₂ of one or more layers. A change of insulator was 1.31 eV off (root mean square), where 0.5 was allowed and predicting no change gives 1.28. The values were 1.0 eV off, and the worst, one each of TiO₂ and ZnO, 2.5 eV. Three changes of channel on silica were 0.95 eV off, against 0.57. Six conduction edges by internal photoemission were from 0.4 eV too low to 1.4 eV too high. These figures are from before hydrogen was tethered to the anions in the melt. The channel's gap, which the barrier for electrons subtracts, is unchecked, as are the density, the permittivity and the bonds.", "properties": {}}, "known_limit": "Where our DFT code holds a lanthanide's 4f shell in the core, it uses pslibrary's PAW files with an added f projector. That projector was set by agreement with VASP, so a repeat in VASP isn't wholly independent.", "caveats": ["The barriers rest on the dipoles of the film's faces, which the potential and the assumed amount of hydrogen set, and the standard errors leave that out. The potential feels no long-range field, and nothing keeps a film unpolarised. So a stack's barriers are for the film's middle, between faces whose own can differ by 2 eV. An insulator that is grown on a sheet may meet it quite differently, and its screening of the sheet's gap isn't included.", "A stack has a gap if r²SCAN gives it over 0.3 eV at its one k-point. The others are averaged in, and the mean is unsound if they are the majority.", "The learned potential treated Er as Y. DFT has Er with its 4f shell in the core, so the edges leave out any 4f levels.", "By our own rule, a cell is partly crystallised if its cations' strongest Bragg peak is over half a perfect crystal's. Glassy ones have 0.15 to 0.4 of it, and some lie between.", "The hybrid's gaps of these glasses can miss those of real films by about 2 eV either way. Silica's is 9.9 eV against a measured 8.9 (Afanas'ev and Stesmans, 2000).", "The quick quench leaves defects in some films, such as molecules of water, or silicon with under four anions."], "against_photoemission": "This very pair wasn't compared. In the check's SiO₂ on monolayer MoS₂, the insulator's conduction edge over the channel's valence edge is 1.41 eV above one group's measured value. In the check's SiO₂ on multilayer MoS₂, the insulator's conduction edge over the channel's valence edge is 0.97 eV above one group's measured value. Nitrogen moves the valence edge, and this design may miss by another amount.", "this_stack": {"electron_barrier_ev": 2.608, "hole_barrier_ev": 0.971, "r2scan_gap_at_one_k_point_ev": 1.419}, "mean_of_all_stacks": {"electron_barrier_ev": 2.751, "hole_barrier_ev": 0.829, "percent_with_a_gap": 93.75}, "partly_crystallised": false, "strongest_bragg_peak_of_the_cations": 0.173, "closest_pair_across_without_hydrogen": {"atoms": "S–O", "angstrom": 3.01}, "hydrogens_on_no_anion": 0, "oxygens_with_two_or_more_hydrogens": 0, "silicons_with_under_four_anions": 0, "quench_ps": 14.7, "structure_from_learned_potential": {"lattice_angstrom": [[11.0, 0.0, 0.0], [-5.5, 9.526, 0.0], [0.0, 0.0, 25.265]], "sites_fractional": [["Mo", 0.1493, 0.665, 0.0554], ["S", 0.8172, 0.3321, 0.9941], ["S", 0.8166, 0.3315, 0.1177], ["Mo", 0.3174, 0.9983, 0.0559], ["S", 0.9829, 0.6648, 0.9943], ["S", 0.9834, 0.6652, 0.1173], ["Mo", 0.1512, 0.1647, 0.0563], ["S", 0.819, 0.8297, 0.9938], ["S", 0.8169, 0.8312, 0.1166], ["Mo", 0.3172, 0.4972, 0.0561], ["S", 0.9858, 0.1655, 0.994], ["S", 0.9825, 0.1636, 0.1172], ["Mo", 0.4823, 0.8302, 0.054], ["S", 0.1498, 0.4972, 0.9943], ["S", 0.1482, 0.4974, 0.1172], ["Mo", 0.4842, 0.3317, 0.0566], ["S", 0.1508, 0.9984, 0.9946], ["S", 0.1509, 0.9973, 0.118], ["Mo", 0.6522, 0.6634, 0.0548], ["S", 0.3171, 0.3321, 0.9955], ["S", 0.3172, 0.332, 0.1182], ["Mo", 0.818, 0.9975, 0.0547], ["S", 0.4835, 0.6625, 0.9933], ["S", 0.4878, 0.6663, 0.1152], ["Mo", 0.6511, 0.1663, 0.0558], ["S", 0.3154, 0.8316, 0.9933], ["S", 0.3172, 0.8312, 0.1161], ["Mo", 0.8167, 0.4979, 0.0559], ["S", 0.4855, 0.1654, 0.9955], ["S", 0.4842, 0.1647, 0.118], ["Mo", 0.9843, 0.8312, 0.0559], ["S", 0.6503, 0.4956, 0.9941], ["S", 0.6517, 0.4995, 0.1176], ["Mo", 0.982, 0.3299, 0.0558], ["S", 0.6505, 0.9995, 0.9935], ["S", 0.6482, 0.9961, 0.1146], ["O", 0.3967, 0.8519, 0.4458], ["Si", 0.8718, 0.3953, 0.4947], ["N", 0.214, 0.0572, 0.734], ["O", 0.9399, 0.7583, 0.8374], ["O", 0.7911, 0.2776, 0.5426], ["Si", 0.6602, 0.7589, 0.6249], ["O", 0.8912, 0.5477, 0.6859], ["O", 0.7214, 0.2418, 0.2811], ["Er", 0.8102, 0.6792, 0.5337], ["Er", 0.8014, 0.0536, 0.8075], ["Si", 0.4753, 0.333, 0.856], ["Si", 0.8016, 0.6958, 0.3805], ["O", 0.4471, 0.0817, 0.6922], ["Si", 0.5263, 0.713, 0.7372], ["O", 0.3351, 0.676, 0.2129], ["Er", 0.3562, 0.9753, 0.3793], ["N", 0.984, 0.4989, 0.3349], ["O", 0.7889, 0.1681, 0.6484], ["N", 0.1791, 0.774, 0.6534], ["O", 0.2144, 0.3807, 0.4903], ["Er", 0.281, 0.2199, 0.3785], ["Si", 0.0504, 0.2844, 0.5133], ["O", 0.0685, 0.6328, 0.8792], ["O", 0.3036, 0.4702, 0.6343], ["Si", 0.8336, 0.1844, 0.2715], ["Si", 0.5705, 0.6669, 0.4528], ["N", 0.7167, 0.6573, 0.4419], ["O", 0.8179, 0.3321, 0.436], ["Si", 0.3641, 0.3771, 0.7475], ["O", 0.1226, 0.612, 0.4239], ["O", 0.5415, 0.0789, 0.5623], ["Er", 0.1321, 0.5413, 0.2573], ["O", 0.9594, 0.1871, 0.463], ["O", 0.4442, 0.3257, 0.7035], ["Si", 0.9393, 0.4996, 0.7438], ["O", 0.9651, 0.3232, 0.2441], ["Si", 0.58, 0.5343, 0.2961], ["O", 0.426, 0.4483, 0.3295], ["O", 0.2807, 0.0627, 0.4378], ["O", 0.4403, 0.5442, 0.7527], ["N", 0.4711, 0.5851, 0.5064], ["O", 0.2123, 0.8764, 0.8221], ["N", 0.4493, 0.6504, 0.404], ["Er", 0.4987, 0.8155, 0.2718], ["O", 0.1858, 0.9421, 0.5626], ["O", 0.5544, 0.8121, 0.6033], ["O", 0.8403, 0.5202, 0.5001], ["Si", 0.5062, 0.829, 0.4099], ["N", 0.0085, 0.1977, 0.5701], ["Si", 0.9425, 0.0085, 0.3301], ["Er", 0.7259, 0.7103, 0.8435], ["O", 0.8127, 0.89, 0.6099], ["O", 0.528, 0.9128, 0.3558], ["N", 0.0695, 0.647, 0.769], ["Si", 0.0195, 0.6158, 0.6439], ["O", 0.8244, 0.8536, 0.3638], ["Er", 0.4507, 0.4013, 0.615], ["N", 0.8854, 0.128, 0.326], ["N", 0.3355, 0.2132, 0.8918], ["O", 0.9554, 0.3699, 0.7233], ["O", 0.288, 0.1621, 0.6311], ["O", 0.5168, 0.2189, 0.3681], ["O", 0.5774, 0.2826, 0.5023], ["N", 0.7143, 0.5609, 0.3386], ["O", 0.4115, 0.7576, 0.7182], ["Er", 0.7381, 0.0486, 0.582], ["Si", 0.3768, 0.4099, 0.494], ["Er", 0.0466, 0.0277, 0.597], ["O", 0.3137, 0.6179, 0.3138], ["N", 0.5829, 0.2606, 0.8475], ["Si", 0.0648, 0.7216, 0.8274], ["O", 0.2522, 0.7383, 0.5549], ["Er", 0.3311, 0.6745, 0.6318], ["Si", 0.7213, 0.2701, 0.8131], ["N", 0.3915, 0.9588, 0.2499], ["Er", 0.6436, 0.3892, 0.4218], ["O", 0.0511, 0.0722, 0.3814], ["O", 0.6222, 0.7189, 0.6868], ["O", 0.0737, 0.5112, 0.6262], ["Si", 0.6328, 0.2489, 0.5572], ["O", 0.7596, 0.9098, 0.8774], ["O", 0.7853, 0.4178, 0.7762], ["Er", 0.1485, 0.8849, 0.2674], ["O", 0.1999, 0.3, 0.7292], ["Er", 0.9774, 0.3191, 0.3832], ["N", 0.737, 0.0244, 0.2356], ["Er", 0.6827, 0.2472, 0.6909], ["O", 0.3725, 0.3062, 0.8021], ["Er", 0.261, 0.626, 0.483], ["Er", 0.3609, 0.0965, 0.5144], ["O", 0.3603, 0.2969, 0.539], ["Si", 0.0933, 0.1162, 0.7333], ["Er", 0.1827, 0.06, 0.8308], ["Er", 0.825, 0.4847, 0.2759], ["O", 0.9872, 0.6841, 0.5886], ["O", 0.9519, 0.7057, 0.3929], ["O", 0.0213, 0.6563, 0.2424], ["Si", 0.3423, 0.1446, 0.6885], ["O", 0.9933, 0.9568, 0.2803], ["O", 0.9366, 0.8998, 0.5165], ["O", 0.2058, 0.3915, 0.3773], ["O", 0.284, 0.0806, 0.3165], ["O", 0.0147, 0.0946, 0.6769], ["O", 0.6352, 0.8003, 0.7842], ["O", 0.5871, 0.6727, 0.2727], ["O", 0.5845, 0.4163, 0.2571], ["O", 0.0317, 0.4287, 0.5077], ["O", 0.5698, 0.501, 0.8629], ["O", 0.6379, 0.8513, 0.4507], ["O", 0.6236, 0.3276, 0.6097], ["O", 0.1783, 0.7895, 0.3413], ["Er", 0.0507, 0.3137, 0.6565], ["Si", 0.346, 0.5296, 0.356], ["Si", 0.0578, 0.6465, 0.3722], ["O", 0.4288, 0.3727, 0.4393], ["O", 0.8276, 0.2424, 0.8472], ["Er", 0.2708, 0.8595, 0.7366], ["Si", 0.1659, 0.8002, 0.5864], ["O", 0.669, 0.1439, 0.7677], ["N", 0.0065, 0.0747, 0.7904], ["O", 0.6483, 0.6181, 0.5982], ["Er", 0.4976, 0.1875, 0.2793], ["Er", 0.8918, 0.9669, 0.446], ["H", 0.4033, 0.9443, 0.2105], ["H", 0.7119, 0.0399, 0.1984], ["H", 0.3681, 0.6289, 0.1898], ["H", 0.7986, 0.98, 0.2304], ["H", 0.7884, 0.9443, 0.9128], ["H", 0.0739, 0.5502, 0.8714], ["H", 0.3547, 0.1778, 0.9258], ["H", 0.5422, 0.1731, 0.8705]]}, "structure_after_r2scan": {"lattice_angstrom": [[11.0, 0.0, 0.0], [-5.5, 9.526, 0.0], [0.0, 0.0, 25.265]], "sites_fractional": [["Mo", 0.152, 0.681, 0.0556], ["S", 0.8199, 0.3484, 0.9937], ["S", 0.8197, 0.348, 0.1179], ["Mo", 0.3199, 0.0143, 0.0558], ["S", 0.9856, 0.6813, 0.9939], ["S", 0.9861, 0.681, 0.1177], ["Mo", 0.1532, 0.1816, 0.0562], ["S", 0.821, 0.8473, 0.994], ["S", 0.8192, 0.8477, 0.1175], ["Mo", 0.3191, 0.5142, 0.0562], ["S", 0.9872, 0.1813, 0.9936], ["S", 0.9852, 0.1802, 0.1176], ["Mo", 0.4851, 0.8471, 0.0546], ["S", 0.1525, 0.514, 0.994], ["S", 0.1505, 0.5132, 0.1175], ["Mo", 0.4861, 0.3485, 0.0563], ["S", 0.1525, 0.0144, 0.9943], ["S", 0.1537, 0.0143, 0.1181], ["Mo", 0.6535, 0.6807, 0.0552], ["S", 0.3194, 0.3486, 0.9945], ["S", 0.3194, 0.3482, 0.1184], ["Mo", 0.82, 0.0144, 0.0552], ["S", 0.4855, 0.6796, 0.9933], ["S", 0.4887, 0.6825, 0.1163], ["Mo", 0.6539, 0.1821, 0.0557], ["S", 0.318, 0.8475, 0.9932], ["S", 0.3193, 0.8472, 0.1169], ["Mo", 0.8197, 0.5145, 0.0559], ["S", 0.488, 0.1822, 0.995], ["S", 0.4867, 0.1813, 0.118], ["Mo", 0.9867, 0.8475, 0.0562], ["S", 0.6528, 0.5133, 0.9938], ["S", 0.6535, 0.5155, 0.1178], ["Mo", 0.9854, 0.3469, 0.0557], ["S", 0.6531, 0.0153, 0.9932], ["S", 0.6513, 0.0133, 0.1157], ["O", 0.3897, 0.8374, 0.4467], ["Si", 0.8724, 0.3908, 0.4947], ["N", 0.2166, 0.0539, 0.7289], ["O", 0.9299, 0.7418, 0.8311], ["O", 0.7912, 0.2735, 0.5428], ["Si", 0.6532, 0.7538, 0.6193], ["O", 0.8902, 0.5334, 0.6848], ["O", 0.7221, 0.2401, 0.2864], ["Er", 0.8153, 0.6767, 0.5311], ["Er", 0.8028, 0.0421, 0.8034], ["Si", 0.4783, 0.3249, 0.8523], ["Si", 0.801, 0.6926, 0.3829], ["O", 0.4535, 0.081, 0.691], ["Si", 0.5207, 0.7033, 0.7319], ["O", 0.3295, 0.6762, 0.2144], ["Er", 0.3546, 0.9769, 0.3888], ["N", 0.9847, 0.4956, 0.337], ["O", 0.79, 0.1666, 0.6473], ["N", 0.1757, 0.7664, 0.6524], ["O", 0.2106, 0.3707, 0.4891], ["Er", 0.2814, 0.2174, 0.3844], ["Si", 0.0484, 0.2783, 0.513], ["O", 0.0726, 0.6392, 0.8772], ["O", 0.3042, 0.4668, 0.6333], ["Si", 0.8333, 0.1822, 0.2747], ["Si", 0.569, 0.6667, 0.4523], ["N", 0.7159, 0.6559, 0.4442], ["O", 0.816, 0.3264, 0.4363], ["Si", 0.3633, 0.3713, 0.7448], ["O", 0.1171, 0.5991, 0.4267], ["O", 0.5412, 0.0797, 0.565], ["Er", 0.1256, 0.5374, 0.2602], ["O", 0.953, 0.1822, 0.4632], ["O", 0.4447, 0.3232, 0.7005], ["Si", 0.9449, 0.4899, 0.7425], ["O", 0.9614, 0.3221, 0.2456], ["Si", 0.5756, 0.526, 0.298], ["O", 0.4214, 0.4376, 0.3311], ["O", 0.288, 0.0721, 0.4466], ["O", 0.4386, 0.5384, 0.7527], ["N", 0.4604, 0.5896, 0.5041], ["O", 0.2073, 0.8756, 0.8167], ["N", 0.4565, 0.6502, 0.4], ["Er", 0.4886, 0.8079, 0.2758], ["O", 0.176, 0.9344, 0.5626], ["O", 0.5492, 0.8107, 0.5999], ["O", 0.8402, 0.5156, 0.4991], ["Si", 0.5019, 0.8238, 0.4091], ["N", 0.0077, 0.1913, 0.5698], ["Si", 0.9488, 0.0097, 0.3335], ["Er", 0.722, 0.6981, 0.8328], ["O", 0.8068, 0.8897, 0.6109], ["O", 0.5197, 0.9125, 0.3565], ["N", 0.0733, 0.6417, 0.7662], ["Si", 0.0182, 0.6065, 0.6426], ["O", 0.8284, 0.8524, 0.366], ["Er", 0.4581, 0.407, 0.616], ["N", 0.8919, 0.1294, 0.3282], ["N", 0.3374, 0.209, 0.8886], ["O", 0.9664, 0.3637, 0.7222], ["O", 0.3019, 0.1607, 0.6251], ["O", 0.5181, 0.2132, 0.3743], ["O", 0.5769, 0.2822, 0.5048], ["N", 0.7132, 0.559, 0.3402], ["O", 0.407, 0.7503, 0.7144], ["Er", 0.7351, 0.047, 0.582], ["Si", 0.3771, 0.4145, 0.4942], ["Er", 0.0347, 0.0172, 0.595], ["O", 0.3072, 0.6087, 0.3142], ["N", 0.582, 0.2479, 0.8432], ["Si", 0.0632, 0.718, 0.8232], ["O", 0.2497, 0.7339, 0.5545], ["Er", 0.3281, 0.669, 0.6299], ["Si", 0.723, 0.2561, 0.8108], ["N", 0.3884, 0.9572, 0.2538], ["Er", 0.6423, 0.3848, 0.426], ["O", 0.0532, 0.07, 0.3861], ["O", 0.6005, 0.6911, 0.6789], ["O", 0.0767, 0.5054, 0.6249], ["Si", 0.6358, 0.2496, 0.559], ["O", 0.753, 0.8898, 0.8701], ["O", 0.7902, 0.405, 0.7745], ["Er", 0.1527, 0.8814, 0.2763], ["O", 0.1999, 0.2946, 0.7262], ["Er", 0.9794, 0.3187, 0.3853], ["N", 0.7303, 0.0206, 0.2398], ["Er", 0.686, 0.2436, 0.6902], ["O", 0.3727, 0.2966, 0.7986], ["Er", 0.2584, 0.6211, 0.4851], ["Er", 0.359, 0.1083, 0.5252], ["O", 0.3691, 0.3107, 0.5412], ["Si", 0.0937, 0.1105, 0.7298], ["Er", 0.1917, 0.0636, 0.8246], ["Er", 0.8233, 0.4802, 0.281], ["O", 0.9829, 0.6749, 0.5879], ["O", 0.9488, 0.6976, 0.3958], ["O", 0.0196, 0.6543, 0.248], ["Si", 0.3478, 0.142, 0.6842], ["O", 0.0045, 0.9602, 0.2844], ["O", 0.9304, 0.8974, 0.5168], ["O", 0.2045, 0.3861, 0.3795], ["O", 0.286, 0.0739, 0.3255], ["O", 0.0166, 0.0909, 0.6734], ["O", 0.6401, 0.7966, 0.7751], ["O", 0.5759, 0.6613, 0.2735], ["O", 0.5819, 0.4046, 0.2611], ["O", 0.0318, 0.4239, 0.5085], ["O", 0.5753, 0.4933, 0.8569], ["O", 0.6371, 0.8513, 0.4491], ["O", 0.6286, 0.3296, 0.6116], ["O", 0.1813, 0.7882, 0.3482], ["Er", 0.0566, 0.3106, 0.6544], ["Si", 0.3438, 0.5225, 0.3564], ["Si", 0.0572, 0.6411, 0.3758], ["O", 0.4341, 0.3773, 0.4408], ["O", 0.8231, 0.2217, 0.846], ["Er", 0.2687, 0.8555, 0.733], ["Si", 0.1613, 0.7941, 0.5857], ["O", 0.6756, 0.1339, 0.764], ["N", 0.0095, 0.0686, 0.7874], ["O", 0.6482, 0.6188, 0.5899], ["Er", 0.499, 0.1813, 0.2877], ["Er", 0.8851, 0.9652, 0.447], ["H", 0.3937, 0.9363, 0.2145], ["H", 0.6989, 0.0349, 0.2035], ["H", 0.3653, 0.6199, 0.1989], ["H", 0.7898, 0.9747, 0.2327], ["H", 0.7856, 0.9219, 0.9055], ["H", 0.1062, 0.5746, 0.8721], ["H", 0.3564, 0.1741, 0.9228], ["H", 0.5374, 0.1587, 0.8653]]}, "definitions": "The barrier for holes is the channel's valence edge less the insulator's, and that for electrons is the insulator's conduction edge less the channel's. By our own rule, the glass's valence edge passes over one filled level for every 20 anions, which in oxides usually puts it 0.2 to 0.7 eV under the highest, and with nitrogen can put it further. Its conduction edge passes over up to as many empty levels that are spread over fewer than ten atoms.", "run_times": ["r²SCAN and HSE06 on the channel in our DFT code, 2 runs (3 to 12 atoms): 8 to 30 s each on 16 vCPUs (AMD EPYC, Intel Xeon).", "melt, quench and vibrations of the glass with PET-MAD, 6 runs (109 atoms): 1,514 to 2,383 s each on 4 vCPUs (AMD EPYC).", "r²SCAN relaxation of the glass in our DFT code, 6 runs (109 atoms): 130 to 353 s each on 16 vCPUs (AMD EPYC).", "levels of the glass in our DFT code, once with HSE06 and twice with dielectric-dependent PBE0, 6 runs (109 atoms): 195 to 494 s each on 16 vCPUs (AMD EPYC).", "melt and quench of the film with PET-MAD, 16 runs (131 atoms): 1,074 to 2,327 s each on 4 vCPUs (AMD EPYC, Intel Xeon).", "relaxation of the sheet on the film with PET-MAD and D3, 16 runs (167 atoms): 267 to 628 s each on 4 vCPUs (AMD EPYC, Intel Xeon).", "r²SCAN+rVV10 relaxation of the stack in our DFT code, 16 runs (167 atoms): 68 to 155 s each on 16 vCPUs (AMD EPYC, Intel Xeon)."]}